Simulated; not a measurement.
{"material": "La₀.₅Y₀.₅Ga₀.₂₅In₀.₇₅O₃/LaScO₃ on La₀.₅Y₀.₅Ga₀.₂₅In₀.₇₅O₃(001)", "family": "junctions of perovskite oxides", "design": {"substrate": "La0.5Y0.5Ga0.25In0.75O3", "face": "001", "first": "La0.5Y0.5Ga0.25In0.75O3", "second": "LaScO3"}, "junction": "La₀.₅Y₀.₅Ga₀.₂₅In₀.₇₅O₃/LaScO₃ on La₀.₅Y₀.₅Ga₀.₂₅In₀.₇₅O₃(001)", "structure": "perovskite", "substrate": "La₀.₅Y₀.₅Ga₀.₂₅In₀.₇₅O₃", "face": "(001)", "method": {"program": "dft", "version": "0.2.0 for most permittivities and relaxations of superlattices", "settings": "PAW at 520 eV. Each layer is relaxed in r²SCAN as a strained bulk crystal. Its band edges are those of a dielectric-dependent hybrid, which is PBE0 with its share of exact exchange set once to the inverse of the layer's electronic permittivity in r²SCAN. r²SCAN adds the shifts from a finer k-mesh and from spin–orbit coupling. The potentials at the atoms of an r²SCAN superlattice line up the two layers, whose middles are held while the interfaces relax, and the barriers are the mean of its two interfaces'."}, "check_against_measurements": {"summary": "The barrier for holes was compared with five measured junctions (Schafranek et al., 2011; Treske et al., 2015; Baniecki et al., 2017; Kim et al., 2019; Hoffmann et al., 2026), which are too few for a verdict. Two of the five are photoemission values that their authors think 0.3 and 0.4 eV too small, and two more junctions were left out since laboratories disagree. Its mean error was 0.58 eV in a value, more than the measured values' mean size of 0.34 eV, and 0.43 eV in a change between two junctions, which beats predicting no change (0.73 eV) only through one of the five. Two barriers calculated as 1.1 eV were measured as 0.16 and 0.30 eV, and one calculated as −0.54 eV as 0.15 eV. HSE06, which hadn't been chosen beforehand, did better on the same five, with 0.37 eV in a value and 0.16 eV in a change. The barrier for electrons did worse than predicting no change, with a mean error of 1.2 eV on six junctions, whose values were derived from valence offsets and gaps, or from tunnelling fits that their authors call underestimates (Kim et al., 2017 and 2019; Cho et al., 2021). Alloys and the gaps are unchecked.", "properties": {"barrier for holes": {"bar": "missed, with too few cases, an error in a change of 0.43 eV, against a bar of 0.35 and 0.73 for predicting no change, and an error in a value of 0.58 eV, against a bar of 0.17", "least_change_taken_as_resolved": "0.75 eV"}}, "failed": {"barrier for electrons": "an error in a change of 0.83 eV, against a bar of 0.13 and 0.27 for predicting no change"}}, "warnings": "An alloy is one small ordered cell, the interfaces are undoped, and the atoms don't vibrate. Whether a layer could be grown, or would relax its strain, separate or take another structure, is untested. Each bulk layer keeps a centre of inversion, so a ferroelectric is calculated unpolarised. The superlattice's free planes can polarise. In five junctions with a titanate, barring their moves in the plane changed the r²SCAN line-up by up to 0.05 eV. Relaxed in the DFT code's r²SCAN, eleven alloys' lattice constants lay from 0.1% below to 0.8% above the interpolated ones, so an alloy's strains can be out by that much. Two B cations in equal amounts are in rock-salt order, whose gap may be far from a random alloy's. The layers share an AO plane at one interface and a BO₂ plane at the other, and the barriers are the mean of the two. Those planes leave no charge even where the cations' valences differ, so any electron gas is left out.", "definitions": "The barrier for electrons is the second layer's conduction edge less the first's, and that for holes is the first's valence edge less the second's. Of the four methods, the last is the result, and the only one that the check against measurements speaks of. The substrate only sets the lattice in the plane. Strain is positive under tension, against a lattice that in an alloy is interpolated linearly between calculated ones.", "barriers_from_the_first_layer_into_the_second_eV": {"r²SCAN": {"electrons": 0.719, "holes": 0.187}, "HSE06": {"electrons": 1.174, "holes": 0.219}, "dielectric-dependent hybrid": {"electrons": 1.114, "holes": 0.132}, "that hybrid with spin–orbit coupling": {"electrons": 1.118, "holes": 0.128}}, "calculated_alignment": "straddling (type I)", "layers": [{"material": "La₀.₅Y₀.₅Ga₀.₂₅In₀.₇₅O₃", "is_an_ordered_model_of_an_alloy": true, "strains_along_the_cell_vectors_in_the_plane_percent": [0.0, 0.0], "principal_strains_in_the_plane_percent": [0.0, 0.0], "strain_along_the_growth_percent": 0.9, "mean_bonds_A": {"In–O": 2.161, "Ga–O": 2.029}, "mean_B_O_B_angles_degrees": {"in the plane": 143.4, "across the plane": 140.6}, "electronic_permittivity_r2scan": 4.37, "share_of_exact_exchange": 0.229, "orbitals_of_the_edges_r2scan": {"valence": {"O 2p": 0.93, "In 4d": 0.055, "Y 4d": 0.005}, "conduction": {"O 2s": 0.263, "O 2p": 0.147, "In 5s": 0.28, "Ga 4s": 0.067, "La 5s": 0.01, "La 6s": 0.128, "Y 4s": 0.006, "Y 5s": 0.092}}, "gap_eV": {"r²SCAN": 3.558, "HSE06": 4.408, "dielectric-dependent hybrid": 4.941, "that hybrid with spin–orbit coupling": 4.94}, "structure_before_relaxing_A": {"symbols": ["O", "O", "O", "O", "O", "O", "O", "O", "O", "O", "O", "O", "In", "In", "In", "Ga", "La", "Y", "La", "Y"], "cell": [[5.678, 0.0, 0.0], [0.0, 5.678, 0.0], [0.0, 0.0, 8.03]], "positions": [[1.27755, 1.56145, -0.200748], [4.11655, 1.27755, 0.200748], [1.56145, 4.40045, -0.200748], [4.40045, 4.11655, 0.200748], [0.283903, 0.0, 2.0075], [2.555097, 2.839, 2.0075], [1.27755, 1.56145, 4.215748], [4.11655, 1.27755, 3.814252], [1.56145, 4.40045, 4.215748], [4.40045, 4.11655, 3.814252], [-0.283903, 0.0, 6.0225], [3.122903, 2.839, 6.0225], [0.0, 0.0, 0.0], [2.839, 2.839, 0.0], [0.0, 0.0, 4.015], [2.839, 2.839, 4.015], [2.839, 0.0, 2.0075], [0.0, 2.839, 2.0075], [2.839, 0.0, 6.0225], [0.0, 2.839, 6.0225]]}, "structure_after_relaxing_A": {"symbols": ["O", "O", "O", "O", "O", "O", "O", "O", "O", "O", "O", "O", "In", "In", "In", "Ga", "La", "Y", "La", "Y"], "cell": [[5.678, 0.0, 0.0], [0.0, 5.678, 0.0], [-0.030537, 0.073239, 8.102177]], "positions": [[1.045814, 1.841465, 7.482209], [3.916202, 1.096513, 0.450707], [1.731261, 4.654726, 7.65147], [4.601649, 3.909774, 0.619968], [0.574076, 0.382372, 2.038809], [2.094328, 3.056342, 2.130411], [1.167299, 1.811317, 4.52418], [3.92473, 1.27516, 3.581992], [1.722733, 4.476078, 4.520185], [4.480164, 3.939922, 3.577998], [5.073387, -0.309134, 6.063368], [3.553135, 2.694896, 5.971766], [-0.0, -0.0, 0.0], [2.839, 2.839, 0.0], [-0.015268, 0.036619, 4.051089], [2.823732, 2.875619, 4.051089], [2.88517, -0.281071, 2.062685], [-0.111975, 2.574226, 2.12632], [2.762293, 0.35431, 6.039493], [0.081438, 3.177013, 5.975857]]}}, {"material": "LaScO₃", "is_an_ordered_model_of_an_alloy": false, "strains_along_the_cell_vectors_in_the_plane_percent": [-0.96, -0.96], "principal_strains_in_the_plane_percent": [-0.96, -0.96], "strain_along_the_growth_percent": 0.7, "mean_bonds_A": {"Sc–O": 2.095}, "mean_B_O_B_angles_degrees": {"in the plane": 148.9, "across the plane": 148.8}, "electronic_permittivity_r2scan": 4.64, "share_of_exact_exchange": 0.215, "orbitals_of_the_edges_r2scan": {"valence": {"O 2p": 0.959, "La 5p": 0.011, "La 5d": 0.019, "La 4f": 0.006}, "conduction": {"O 2p": 0.024, "Sc 3d": 0.631, "La 5d": 0.104, "La 4f": 0.241}}, "gap_eV": {"r²SCAN": 4.464, "HSE06": 5.801, "dielectric-dependent hybrid": 6.187, "that hybrid with spin–orbit coupling": 6.186}, "structure_before_relaxing_A": {"symbols": ["O", "O", "O", "O", "O", "O", "O", "O", "O", "O", "O", "O", "Sc", "Sc", "Sc", "Sc", "La", "La", "La", "La"], "cell": [[5.678, 0.0, 0.0], [0.0, 5.678, 0.0], [0.0, 0.0, 8.154026]], "positions": [[1.27755, 1.56145, -0.203868], [4.11655, 1.27755, 0.203868], [1.56145, 4.40045, -0.203868], [4.40045, 4.11655, 0.203868], [0.283876, 0.0, 2.038507], [2.555124, 2.839, 2.038507], [1.27755, 1.56145, 4.280881], [4.11655, 1.27755, 3.873145], [1.56145, 4.40045, 4.280881], [4.40045, 4.11655, 3.873145], [-0.283876, 0.0, 6.11552], [3.122876, 2.839, 6.11552], [0.0, 0.0, 0.0], [2.839, 2.839, 0.0], [0.0, 0.0, 4.077013], [2.839, 2.839, 4.077013], [2.839, 0.0, 2.038507], [0.0, 2.839, 2.038507], [2.839, 0.0, 6.11552], [0.0, 2.839, 6.11552]]}, "structure_after_relaxing_A": {"symbols": ["O", "O", "O", "O", "O", "O", "O", "O", "O", "O", "O", "O", "Sc", "Sc", "Sc", "Sc", "La", "La", "La", "La"], "cell": [[5.678, 0.0, 0.0], [0.0, 5.678, 0.0], [0.0, 0.0, 8.163364]], "positions": [[1.165991, 1.677867, 7.738439], [4.004991, 1.161133, 0.424925], [1.673009, 4.516867, 7.738439], [4.512009, 4.000133, 0.424925], [0.546219, 0.160983, 2.040841], [2.292781, 2.999983, 2.040841], [1.165991, 1.677867, 4.506608], [4.004991, 1.161133, 3.656757], [1.673009, 4.516867, 4.506608], [4.512009, 4.000133, 3.656757], [5.131781, -0.160983, 6.122523], [3.385219, 2.678017, 6.122523], [0.0, -0.0, 0.0], [2.839, 2.839, 0.0], [0.0, -0.0, 4.081682], [2.839, 2.839, 4.081682], [2.89678, -0.221435, 2.040841], [-0.05778, 2.617565, 2.040841], [2.78122, 0.221435, 6.122523], [0.05778, 3.060435, 6.122523]]}}], "superlattice": {"thicknesses_A": {"La₀.₅Y₀.₅Ga₀.₂₅In₀.₇₅O₃": 22.3, "LaScO₃": 26.5}, "atoms_held": [1, 3, 6, 8, 11, 14, 17, 20, 23, 26, 29, 31, 34, 36, 39, 42, 45, 48, 51, 53, 56, 59, 63, 66, 70, 73, 76, 79, 82, 85, 89, 92, 95, 98, 102, 105, 108, 111, 115, 118], "structure_before_relaxing_A": {"symbols": ["O", "O", "O", "O", "O", "O", "O", "O", "O", "O", "O", "O", "O", "O", "O", "O", "O", "O", "O", "O", "O", "O", "O", "O", "O", "O", "O", "O", "O", "O", "O", "O", "O", "In", "In", "In", "In", "In", "In", "In", "In", "Ga", "Ga", "Ga", "La", "La", "La", "Y", "Y", "Y", "La", "La", "Y", "Y", "Y", "O", "O", "O", "O", "O", "O", "O", "O", "O", "O", "O", "O", "O", "O", "O", "O", "O", "O", "O", "O", "O", "O", "O", "O", "O", "O", "O", "O", "O", "O", "O", "O", "O", "O", "O", "O", "O", "O", "O", "Sc", "Sc", "Sc", "Sc", "Sc", "Sc", "Sc", "Sc", "Sc", "Sc", "Sc", "Sc", "Sc", "La", "La", "La", "La", "La", "La", "La", "La", "La", "La", "La", "La", "La"], "cell": [[5.678, 0.0, 0.0], [0.0, 5.678, 0.0], [-0.083977, 0.201407, 48.81192]], "positions": [[0.992374, 1.969633, 48.191952], [1.045814, 1.841465, 7.482209], [1.015277, 1.914704, 15.584386], [3.885665, 1.169752, 8.552884], [3.855128, 1.242991, 16.655061], [1.677821, 4.782894, 48.361213], [1.731261, 4.654726, 7.65147], [1.700724, 4.727965, 15.753647], [4.571112, 3.983013, 8.722145], [4.540575, 4.056252, 16.824322], [0.574076, 0.382372, 2.038809], [0.543539, 0.455611, 10.140986], [0.513002, 0.52885, 18.243163], [2.094328, 3.056342, 2.130411], [2.063791, 3.129581, 10.232588], [2.033254, 3.20282, 18.334765], [1.167299, 1.811317, 4.52418], [1.136762, 1.884556, 12.626357], [1.106225, 1.957795, 20.728534], [3.92473, 1.27516, 3.581992], [3.894193, 1.348399, 11.684169], [3.863656, 1.421638, 19.786346], [1.722733, 4.476078, 4.520185], [1.692196, 4.549317, 12.622362], [1.661659, 4.622556, 20.724539], [4.480164, 3.939922, 3.577998], [4.449627, 4.013161, 11.680175], [4.41909, 4.0864, 19.782352], [5.073387, 5.368866, 6.063368], [5.04285, 5.442105, 14.165545], [3.553135, 2.694896, 5.971766], [3.522598, 2.768135, 14.073943], [3.492061, 2.841374, 22.17612], [-0.0, 0.0, -0.0], [5.647463, 0.073239, 8.102177], [5.616926, 0.146478, 16.204354], [2.808463, 2.912239, 8.102177], [2.777926, 2.985478, 16.204354], [5.662732, 0.036619, 4.051089], [5.632195, 0.109858, 12.153266], [5.601658, 0.183097, 20.255443], [2.823732, 2.875619, 4.051089], [2.793195, 2.948858, 12.153266], [2.762658, 3.022097, 20.255443], [2.88517, 5.396929, 2.062685], [2.854633, 5.470168, 10.164862], [2.824096, 5.543407, 18.267039], [5.566025, 2.574226, 2.12632], [5.535488, 2.647465, 10.228497], [5.504951, 2.720704, 18.330674], [2.762293, 0.35431, 6.039493], [2.731756, 0.427549, 14.14167], [0.081438, 3.177013, 5.975857], [0.050901, 3.250252, 14.078034], [0.020364, 3.323491, 22.180211], [1.082014, 1.879274, 23.896903], [1.082014, 1.879274, 32.060267], [1.082014, 1.879274, 40.223631], [3.921014, 1.36254, 24.746753], [3.921014, 1.36254, 32.910117], [3.921014, 1.36254, 41.073481], [4.004991, 1.161133, 0.424925], [1.589032, 4.718274, 23.896903], [1.589032, 4.718274, 32.060267], [1.589032, 4.718274, 40.223631], [4.428032, 4.20154, 24.746753], [4.428032, 4.20154, 32.910117], [4.428032, 4.20154, 41.073481], [4.512009, 4.000133, 0.424925], [0.462242, 0.36239, 26.362669], [0.462242, 0.36239, 34.526033], [0.462242, 0.36239, 42.689397], [2.208804, 3.20139, 26.362669], [2.208804, 3.20139, 34.526033], [2.208804, 3.20139, 42.689397], [1.082014, 1.879274, 28.828436], [1.082014, 1.879274, 36.9918], [1.082014, 1.879274, 45.155164], [3.921014, 1.36254, 27.978585], [3.921014, 1.36254, 36.141949], [3.921014, 1.36254, 44.305313], [1.589032, 4.718274, 28.828436], [1.589032, 4.718274, 36.9918], [1.589032, 4.718274, 45.155164], [4.428032, 4.20154, 27.978585], [4.428032, 4.20154, 36.141949], [4.428032, 4.20154, 44.305313], [5.047804, 5.718424, 22.280987], [5.047804, 5.718424, 30.444351], [5.047804, 5.718424, 38.607715], [5.047804, 5.718424, 46.771079], [3.301242, 2.879424, 30.444351], [3.301242, 2.879424, 38.607715], [3.301242, 2.879424, 46.771079], [5.594023, 0.201407, 24.321828], [5.594023, 0.201407, 32.485192], [5.594023, 0.201407, 40.648556], [2.755023, 3.040407, 24.321828], [2.755023, 3.040407, 32.485192], [2.755023, 3.040407, 40.648556], [2.839, 2.839, -0.0], [5.594023, 0.201407, 28.40351], [5.594023, 0.201407, 36.566874], [5.594023, 0.201407, 44.730238], [2.755023, 3.040407, 28.40351], [2.755023, 3.040407, 36.566874], [2.755023, 3.040407, 44.730238], [2.812803, 5.657972, 26.362669], [2.812803, 5.657972, 34.526033], [2.812803, 5.657972, 42.689397], [5.536243, 2.818972, 26.362669], [5.536243, 2.818972, 34.526033], [5.536243, 2.818972, 42.689397], [2.697243, 0.422842, 22.280987], [2.697243, 0.422842, 30.444351], [2.697243, 0.422842, 38.607715], [2.697243, 0.422842, 46.771079], [-0.026197, 3.261842, 30.444351], [-0.026197, 3.261842, 38.607715], [-0.026197, 3.261842, 46.771079]]}, "structure_after_relaxing_A": {"symbols": ["O", "O", "O", "O", "O", "O", "O", "O", "O", "O", "O", "O", "O", "O", "O", "O", "O", "O", "O", "O", "O", "O", "O", "O", "O", "O", "O", "O", "O", "O", "O", "O", "O", "In", "In", "In", "In", "In", "In", "In", "In", "Ga", "Ga", "Ga", "La", "La", "La", "Y", "Y", "Y", "La", "La", "Y", "Y", "Y", "O", "O", "O", "O", "O", "O", "O", "O", "O", "O", "O", "O", "O", "O", "O", "O", "O", "O", "O", "O", "O", "O", "O", "O", "O", "O", "O", "O", "O", "O", "O", "O", "O", "O", "O", "O", "O", "O", "O", "Sc", "Sc", "Sc", "Sc", "Sc", "Sc", "Sc", "Sc", "Sc", "Sc", "Sc", "Sc", "Sc", "La", "La", "La", "La", "La", "La", "La", "La", "La", "La", "La", "La", "La"], "cell": [[5.678, 0.0, 0.0], [0.0, 5.678, 0.0], [-0.083977, 0.201407, 48.81192]], "positions": [[1.100033, 1.90863, 48.350501], [1.045814, 1.841465, 7.482209], [1.014907, 1.910266, 15.584322], [3.885665, 1.169752, 8.552884], [3.851738, 1.246627, 16.677933], [1.678853, 4.7462, 48.407312], [1.731261, 4.654726, 7.65147], [1.693403, 4.72615, 15.760322], [4.571112, 3.983013, 8.722145], [4.529431, 4.06198, 16.851466], [0.570512, 0.359965, 2.06494], [0.543539, 0.455611, 10.140986], [0.504373, 0.535577, 18.270534], [2.116448, 3.046753, 2.101566], [2.063791, 3.129581, 10.232588], [2.0167, 3.202959, 18.362655], [1.167617, 1.812739, 4.519591], [1.136762, 1.884556, 12.626357], [1.102488, 1.958651, 20.800445], [3.91967, 1.272574, 3.591183], [3.894193, 1.348399, 11.684169], [3.847927, 1.418662, 19.826545], [1.726476, 4.47655, 4.515726], [1.692196, 4.549317, 12.622362], [1.651678, 4.621362, 20.761082], [4.47281, 3.939603, 3.54518], [4.449627, 4.013161, 11.680175], [4.401706, 4.091558, 19.81784], [5.07076, 5.362797, 6.064071], [5.04285, 5.442105, 14.165545], [3.556391, 2.696704, 5.96984], [3.522598, 2.768135, 14.073943], [3.457979, 2.861062, 22.230179], [-0.006067, -0.011409, 0.027984], [5.647463, 0.073239, 8.102177], [5.612949, 0.149471, 16.218674], [2.808463, 2.912239, 8.102177], [2.76955, 2.984856, 16.220194], [5.656569, 0.031091, 4.059649], [5.632195, 0.109858, 12.153266], [5.59933, 0.186539, 20.287644], [2.822983, 2.880632, 4.039504], [2.793195, 2.948858, 12.153266], [2.748367, 3.015048, 20.299569], [2.87664, 5.424277, 2.061461], [2.854633, 5.470168, 10.164862], [2.819597, 5.541102, 18.293779], [5.558476, 2.559583, 2.096354], [5.535488, 2.647465, 10.228497], [5.48757, 2.72856, 18.365652], [2.759872, 0.358304, 6.036806], [2.731756, 0.427549, 14.14167], [0.083871, 3.171504, 5.974878], [0.050901, 3.250252, 14.078034], [0.024364, 3.331636, 22.269105], [1.018078, 1.947033, 23.789661], [1.082014, 1.879274, 32.060267], [1.08192, 1.879855, 40.22324], [3.877196, 1.336966, 24.695234], [3.921014, 1.36254, 32.910117], [3.920116, 1.364696, 41.073409], [3.974649, 1.182858, 0.507964], [1.578147, 4.715391, 23.85939], [1.589032, 4.718274, 32.060267], [1.587638, 4.719355, 40.224784], [4.423059, 4.205816, 24.743455], [4.428032, 4.20154, 32.910117], [4.425985, 4.20408, 41.073467], [4.572884, 3.899659, 0.557647], [0.467453, 0.380908, 26.32799], [0.462242, 0.36239, 34.526033], [0.457933, 0.366077, 42.689373], [2.214909, 3.191852, 26.324827], [2.208804, 3.20139, 34.526033], [2.206579, 3.20322, 42.692554], [1.091692, 1.876417, 28.82089], [1.082014, 1.879274, 36.9918], [1.075682, 1.884576, 45.156816], [3.928995, 1.363293, 27.959073], [3.921014, 1.36254, 36.141949], [3.915967, 1.370759, 44.309332], [1.595504, 4.718254, 28.804621], [1.589032, 4.718274, 36.9918], [1.582628, 4.724322, 45.148776], [4.434987, 4.203259, 27.955739], [4.428032, 4.20154, 36.141949], [4.418354, 4.209488, 44.294826], [5.039154, 5.557746, 22.307524], [5.052973, 5.71803, 30.432156], [5.047804, 5.718424, 38.607715], [5.022889, 5.698235, 46.753833], [3.303088, 2.879637, 30.433147], [3.301242, 2.879424, 38.607715], [3.30829, 2.887362, 46.795767], [5.594648, 0.212536, 24.2929], [5.594023, 0.201407, 32.485192], [5.592112, 0.203297, 40.647871], [2.768301, 3.054259, 24.25774], [2.755023, 3.040407, 32.485192], [2.753925, 3.041759, 40.650536], [2.823065, 2.832684, 0.063775], [5.599637, 0.205759, 28.385348], [5.594023, 0.201407, 36.566874], [5.587527, 0.203089, 44.723399], [2.760795, 3.036032, 28.380817], [2.755023, 3.040407, 36.566874], [2.753609, 3.05112, 44.739691], [2.82254, 5.64797, 26.346963], [2.812803, 5.657972, 34.526033], [2.809748, 5.661009, 42.689193], [5.543062, 2.83054, 26.324979], [5.536243, 2.818972, 34.526033], [5.534612, 2.823271, 42.690483], [2.712209, 0.461239, 22.284234], [2.697826, 0.421148, 30.435243], [2.697243, 0.422842, 38.607715], [2.679626, 0.448666, 46.756253], [-0.022595, 3.260665, 30.433202], [-0.026197, 3.261842, 38.607715], [-0.031229, 3.261801, 46.780632]]}}, "run_times": ["r²SCAN relaxation of a strained layer in the DFT code, 4 runs (20 atoms): 64 to 143 s each on 16 vCPUs (Intel Xeon).", "r²SCAN bands and permittivity of a strained layer in the DFT code, 2 runs (20 atoms): 137 to 168 s each on 16 vCPUs (Intel Xeon).", "r²SCAN, HSE06, dielectric-dependent hybrid and spin–orbit levels of a strained layer in the DFT code, 2 runs (20 atoms): 164 to 216 s each on 16 vCPUs (AMD EPYC, Intel Xeon).", "r²SCAN relaxation of the superlattice (120 atoms): 184 s on 16 vCPUs (AMD EPYC)."]}